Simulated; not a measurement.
{"formula": "Mg2GeSiN4", "space_group": "Pmn2_1", "property": "Raman spectrum", "method": {"name": "harmonic modes at Γ, from force constants, Born charges and Raman tensors by perturbation theory in r²SCAN, with Placzek's formula for a powder's areas at 532 nm and 300 K, off resonance", "program": "The DFT code, with our own scripts for the modes, their symmetries and their areas", "known_error": "In our tests on 40 insulators, half of 110 measured Raman lines were met within 1.4%, and nine in ten within 7%; the line of largest area was the one that is measured strongest in 8 of 10 crystals (whose spectra we took from memory), and no efficiency was set against a measured one."}, "notes": ["Strongest means of largest area. Widths aren't calculated, and a narrow line may stand taller.", "Only a few kinds of bond are examined in naming a mode's motion, so it may also stretch others.", "The remaining notes are on the crystal's structure and ground state.", "The gap in r²SCAN is typically 20 to 30% too narrow, by our tests."], "values": {"lines_allowed_by_symmetry": 45, "strongest_line_cm-1": 650, "strongest_line_percent_of_area": 20, "strongest_line_efficiency_1e-9_per_cm_per_sr": 61, "total_efficiency_1e-9_per_cm_per_sr": 310, "lines": [{"frequency_cm-1": 168, "symmetry": "A2", "area_percent_of_strongest": 36, "kinetic_energy_and_motion": "Ge 63%, N 18%"}, {"frequency_cm-1": 191, "symmetry": "A1", "area_percent_of_strongest": 1, "kinetic_energy_and_motion": "Ge 66%, Mg 17%, N 17%"}, {"frequency_cm-1": 205, "symmetry": "A2", "area_percent_of_strongest": 1, "kinetic_energy_and_motion": "Mg 65%, N 25%"}, {"frequency_cm-1": 217, "symmetry": "B2", "area_percent_of_strongest": "<1", "kinetic_energy_and_motion": "Ge 77%"}, {"frequency_cm-1": 246, "symmetry": "A2", "area_percent_of_strongest": "<1", "kinetic_energy_and_motion": "Mg 90%"}, {"frequency_cm-1": 255, "symmetry": "B1", "area_percent_of_strongest": 3, "kinetic_energy_and_motion": "Mg 49%, Ge 35%, N 15%"}, {"frequency_cm-1": 264, "symmetry": "A1", "area_percent_of_strongest": 1, "kinetic_energy_and_motion": "Si 30%, Mg 30%, N 27%"}, {"frequency_cm-1": 292, "symmetry": "B1", "area_percent_of_strongest": 1, "kinetic_energy_and_motion": "Mg 85%"}, {"frequency_cm-1": 294, "symmetry": "B2", "area_percent_of_strongest": "<1", "kinetic_energy_and_motion": "Mg 56%, Si 24%, N 19%"}, {"frequency_cm-1": 307, "symmetry": "A1", "area_percent_of_strongest": 1, "kinetic_energy_and_motion": "Mg 51%, Ge 39%"}, {"frequency_cm-1": 322, "symmetry": "B1", "area_percent_of_strongest": "<1", "kinetic_energy_and_motion": "Mg 93%"}, {"frequency_cm-1": 331, "symmetry": "B2", "area_percent_of_strongest": "<1", "kinetic_energy_and_motion": "Ge 53%, Mg 22%"}, {"frequency_cm-1": 333, "symmetry": "A2", "area_percent_of_strongest": 3, "kinetic_energy_and_motion": "Mg 75%, N 18%"}, {"frequency_cm-1": 382, "symmetry": "A1", "area_percent_of_strongest": 5, "kinetic_energy_and_motion": "Mg 56%, Si 20%"}, {"frequency_cm-1": 397, "symmetry": "B2", "area_percent_of_strongest": "<1", "kinetic_energy_and_motion": "Mg 80%"}, {"frequency_cm-1": 401, "symmetry": "A2", "area_percent_of_strongest": 10, "kinetic_energy_and_motion": "Si 39%, N 31%, Mg 17%"}, {"frequency_cm-1": 430, "symmetry": "B2", "area_percent_of_strongest": 4, "kinetic_energy_and_motion": "Mg 35%, N 31%, Si 29%"}, {"frequency_cm-1": 436, "symmetry": "A1", "area_percent_of_strongest": 13, "kinetic_energy_and_motion": "Mg 45%, N 27%, Ge 16%"}, {"frequency_cm-1": 446, "symmetry": "B1", "area_percent_of_strongest": 7, "kinetic_energy_and_motion": "Si 42%, Ge 24%, N 22%"}, {"frequency_cm-1": 465, "symmetry": "A1", "area_percent_of_strongest": 53, "kinetic_energy_and_motion": "Mg 55%, Si 25%"}, {"frequency_cm-1": 472, "symmetry": "B2", "area_percent_of_strongest": 2, "kinetic_energy_and_motion": "Mg 57%, Si 21%, N 20%"}, {"frequency_cm-1": 481, "symmetry": "B1", "area_percent_of_strongest": 1, "kinetic_energy_and_motion": "N 98%"}, {"frequency_cm-1": 490, "symmetry": "A2", "area_percent_of_strongest": 8, "kinetic_energy_and_motion": "N 86%"}, {"frequency_cm-1": 525, "symmetry": "A1", "area_percent_of_strongest": 5, "kinetic_energy_and_motion": "N 64%, Si 20%"}, {"frequency_cm-1": 539, "symmetry": "A2", "area_percent_of_strongest": 4, "kinetic_energy_and_motion": "N 74%, Mg 25%"}, {"frequency_cm-1": 555, "symmetry": "B2", "area_percent_of_strongest": 1, "kinetic_energy_and_motion": "N 71%"}, {"frequency_cm-1": 557, "symmetry": "B1", "area_percent_of_strongest": 1, "kinetic_energy_and_motion": "N 77%, Mg 18%"}, {"frequency_cm-1": 570, "symmetry": "A2", "area_percent_of_strongest": 62, "kinetic_energy_and_motion": "N 88%; stretches Ge–N"}, {"frequency_cm-1": 597, "symmetry": "B1", "area_percent_of_strongest": 9, "kinetic_energy_and_motion": "N 85%; stretches Ge–N"}, {"frequency_cm-1": 626, "symmetry": "B1", "area_percent_of_strongest": 2, "kinetic_energy_and_motion": "N 88%"}, {"frequency_cm-1": 627, "symmetry": "B2", "area_percent_of_strongest": 12, "kinetic_energy_and_motion": "N 86%"}, {"frequency_cm-1": 639, "symmetry": "A1", "area_percent_of_strongest": 49, "kinetic_energy_and_motion": "N 77%; stretches Ge–N"}, {"frequency_cm-1": 650, "symmetry": "A1", "area_percent_of_strongest": 100, "kinetic_energy_and_motion": "N 93%; stretches Ge–N"}, {"frequency_cm-1": 659, "symmetry": "B2", "area_percent_of_strongest": 12, "kinetic_energy_and_motion": "N 77%, Si 17%"}, {"frequency_cm-1": 681, "symmetry": "A2", "area_percent_of_strongest": 4, "kinetic_energy_and_motion": "N 88%"}, {"frequency_cm-1": 696, "symmetry": "B1", "area_percent_of_strongest": 2, "kinetic_energy_and_motion": "N 70%, Si 29%; stretches Si–N"}, {"frequency_cm-1": 712, "symmetry": "A2", "area_percent_of_strongest": 14, "kinetic_energy_and_motion": "N 62%, Si 38%; stretches Si–N"}, {"frequency_cm-1": 716, "symmetry": "A1", "area_percent_of_strongest": 29, "kinetic_energy_and_motion": "N 86%; stretches Ge–N"}, {"frequency_cm-1": 720, "symmetry": "B2", "area_percent_of_strongest": 8, "kinetic_energy_and_motion": "N 88%; stretches Ge–N"}, {"frequency_cm-1": 757, "symmetry": "A1", "area_percent_of_strongest": 5, "kinetic_energy_and_motion": "N 79%, Si 20%; stretches Si–N"}, {"frequency_cm-1": 795, "symmetry": "B2", "area_percent_of_strongest": "<1", "kinetic_energy_and_motion": "N 85%; stretches Si–N"}, {"frequency_cm-1": 831, "symmetry": "A1", "area_percent_of_strongest": 21, "kinetic_energy_and_motion": "N 88%; stretches Si–N"}, {"frequency_cm-1": 842, "symmetry": "B2", "area_percent_of_strongest": 1, "kinetic_energy_and_motion": "N 75%, Si 25%; stretches Si–N"}, {"frequency_cm-1": 850, "symmetry": "A1", "area_percent_of_strongest": 2, "kinetic_energy_and_motion": "N 82%, Si 17%; stretches Si–N"}, {"frequency_cm-1": 875, "symmetry": "B2", "area_percent_of_strongest": 3, "kinetic_energy_and_motion": "N 84%; stretches Si–N and Ge–N"}], "optical_modes_by_where_symmetry_allows_them": {"Raman": "10A2", "Raman and infrared": "13A1 + 9B1 + 13B2"}, "mean_electronic_permittivity": 4.4}, "structure": {"cell": {"a": 6.137, "b": 5.701, "c": 5.083}, "sites": [["Mg", "4b", 0.2497, 0.1688, 0], ["Ge", "2a", 0, 0.3494, 0.4904], ["Si", "2a", 0, 0.657, 0.99], ["N", "2a", 0, 0.377, 0.1261], ["N", "2a", 0, 0.6393, 0.6487], ["N", "4b", 0.2395, 0.8121, 0.0858]], "relaxed_in": "r²SCAN", "starting_structure": "a calculated one from the Alexandria database"}, "ground_state": {"method": "r²SCAN", "program": "dft", "energy_above_hull_meV_per_atom": 55, "magnetic_order": "none"}, "notes_on_the_results": {"notes": ["In the vibration at 650 cm⁻¹, with the largest move of an atom taken as 0.1 Å, the first-order changes of length include −0.02 to +0.03 Å for Si–N (1.74 to 1.78 Å long), −0.02 to +0.08 Å for Ge–N (1.84 to 1.91 Å long, and changing most at 1.86) and −0.07 to 0.00 Å for Mg–N (2.03 to 2.11 Å long, and changing most at 2.04).", "For the three strongest lines, the sites with at least 15% of the kinetic energy are: N1 (51%) and N3 (41%) in the A1 line at 650 cm⁻¹; N3 (78%) in the A2 line at 570 cm⁻¹; Mg (55%) and Si (25%) in the A1 line at 465 cm⁻¹. An element's sites are numbered in the structure's order.", "Polar modes are given at their transverse frequencies, with only the Raman area that is scattered within about 15 cm⁻¹ of those. Their longitudinal and oblique waves scatter at other frequencies, up to 959 cm⁻¹, and are left out of the lines, the total and the shares.", "A separate calculation of its harmonic spectrum, by frozen waves, found no imaginary mode at its own wavevectors."]}, "run_times": {"this_property": ["r²SCAN DFPT Γ-point phonons, permittivity and Born charges with their ground state (16 atoms, 54 k-points, further k-points of its own for the field's response): 78 s on 4 vCPUs (AMD EPYC 9R45).", "r²SCAN DFPT Raman tensors and χ⁽²⁾ with their ground state (16 atoms, 3×3×3 k-mesh, 252-point k-mesh for the density and further k-points of its own for the field's response): 80 s on 16 vCPUs (AMD EPYC).", "Together these used 27 vCPU-minutes."]}}